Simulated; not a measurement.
{"formula": "Ag2MgGeS4", "space_group": "I-4", "property": "point defect", "of": {"defect": "Ag on Mg's site"}, "method": {"name": "DD-RSH-CAM supercell at one k-point, with the atoms held where r²SCAN left them after a search in PBEsol, and corrected for its size", "program": "VASP 6.6.1, with our DFT code for the band gap and the permittivities, and pydefect 0.10.1 for the correction", "known_error": "This sort of defect wasn't checked systematically, but donors' levels deeper than 0.1 eV were 0.4 eV from measured ones on average, and anion vacancies' 0.2 eV."}, "notes": ["Charges from +3 to −3 were calculated, in a supercell of 48 atoms whose images lie 10.6 Å apart. There, at one mean-value k-point, away from Γ, VASP relaxed 25 defect structures with PBEsol, and then, with r²SCAN, the best at each charge that the defect held. A relaxation stops, often at its first step in the second functional, once it is predicted to gain under 4 meV more in the first or 8 meV in the second, and that gain is counted. One that runs out of steps may have up to 50 meV left. The size correction (after Kumagai and Oba) uses a static permittivity of 7.9 to 8.3 by axis.", "Where Ag has a partly filled d or f shell, its levels are less sure, since its structures and spins come from semilocal functionals, and a hybrid too can misplace such a shell.", "Each charge's spin was chosen at a k-point that splits degenerate levels, and in PBEsol unless another came close there, so a higher one may be the true one. Only the nearest neighbours are listed, so longer bonds may be left out.", "The remaining notes are on the crystal's structure and ground state.", "r²SCAN puts Cu's and Ag's filled d levels too high, so such a compound's gap is typically 0.6 to 1.1 eV too narrow, and can close."], "caution": "Some of these results are doubtful; see the notes after them.", "values": {"host_band_gap_eV": 3.08, "stable_charges": [0, -1], "further_charges_may_be_stable": true, "transition_levels": [{"charges": "0/-1", "above_valence_band_eV": 0.82, "below_conduction_band_eV": 2.26}]}, "structure": {"cell": {"a": 5.754, "c": 10.812}, "sites": [["Ag", "2a", 0, 0, 0], ["Ag", "2c", 0, 0.5, 0.25], ["Mg", "2b", 0, 0, 0.5], ["Ge", "2d", 0, 0.5, 0.75], ["S", "8g", 0.217, 0.2689, 0.6314]], "relaxed_in": "r²SCAN", "starting_structure": "a calculated one, made by putting other elements into a structure from the Materials Project or the Crystallography Open Database and relaxing it with the learned potential PET-OMat"}, "ground_state": {"method": "r²SCAN", "program": "our DFT code", "energy_above_hull_meV_per_atom": 3, "magnetic_order": "none"}, "notes_on_the_results": {"notes": ["VASP then ran DD-RSH-CAM on seven of the defect's structures and on the perfect cell, with the atoms held. Those are the states that were stable in r²SCAN or might become so, with any other spin that lay lowest in PBEsol but that neither of the two could hold, and the hybrid hasn't tested any other charge. The valence-band top is the perfect cell's highest level, moved by r²SCAN's step from its k-point to the true top, and the gap of 3.1 eV is DD-RSH-CAM's by our DFT code. DD-RSH-CAM's share of exact exchange falls from 100% at short range to 18% at long range, which is the inverse of the crystal's electronic permittivity, and is half way between at 0.4 Å.", "A charge of +1 isn't counted, since its last carriers may belong to the host, and stay near the defect only in so small a cell. But it may be a real state of the defect.", "As the Fermi level rises through the gap, the defect's charge seems to go from +1 to 0, then −1. (+1/0) isn't settled, and came out 0.33 eV above the valence-band top and 2.75 eV below the conduction-band bottom. (0/−1) lies 0.82 eV above the valence-band top and 2.26 eV below the conduction-band bottom.", "Counting from the valence-band top, the study from r²SCAN's energies, in HSE06's gap of 2.4 eV, has (0/−1) at 0.93 eV. That puts (0/−1) 1.49 eV below HSE06's conduction-band bottom.", "At a charge of −1, it has 4 S at 2.52 Å, where Mg had 4 S at 2.44 Å. At a charge of 0, with one unpaired electron and 57% of the atoms' spin on four S and one Ag, it has 4 S at 2.49 to 2.54 Å, where Mg had 4 S at 2.44 Å. At a charge of +1, with two unpaired electrons and 52% of the atoms' spin on four S and one Ag, it has 4 S at 2.49 to 2.52 Å, where Mg had 4 S at 2.44 Å.", "At a charge of +3, DD-RSH-CAM leaves a force of 1.3 eV/Å, net of any in the perfect cell, on an atom of a localised state that misses being stable by 0.44 eV, so that state might gain up to some tenths of an eV by relaxing."]}, "run_times": {"this_property": ["Our DFT code, r²SCAN DFPT permittivity and Born charges with their ground state (8 atoms, 75 k-points, further k-points of its own for the field's response): 20 s on 16 vCPUs (AMD EPYC).", "Our DFT code, RPA@r²SCAN dielectric matrix at one q-point with its ground state (8 atoms, 4 k-points, 747 empty bands, 150 eV screening cutoff): 18 s on 16 vCPUs (AMD EPYC).", "Our DFT code, DD-RSH-CAM single point (8 atoms, 4×4×4 k-mesh): 33 s on 16 vCPUs (AMD EPYC).", "Our DFT code, DD-RSH-CAM's screened stand-in single point with band energies (8 atoms, 4×4×4 k-mesh, bands at 1 k-point): 40 s on 16 vCPUs (AMD EPYC).", "Our DFT code, r²SCAN single point (8 atoms, 4×4×4 k-mesh): 7 s on 4 vCPUs (AMD EPYC).", "Our DFT code, HSE06 single point with band energies (8 atoms, 4×4×4 k-mesh, bands at 1 k-point): 36 s on 16 vCPUs (AMD EPYC).", "Our DFT code, r²SCAN single point with band energies (8 atoms, 5×5×5 k-mesh, bands at 4 k-points): 7 s on 4 vCPUs (AMD EPYC).", "Our DFT code, r²SCAN DFPT Γ-point phonons, permittivity and Born charges with their ground state (8 atoms, 75 k-points, further k-points of its own for the field's response): 33 s on 16 vCPUs (AMD EPYC).", "pydefect, finite-size charge corrections, 40 runs: 2 to 3 s each on 4 vCPUs (Intel Xeon), summing to 85 s.", "Its runs, timed or not, include those on the perfect crystal, and the semilocal search for the defect's structures."]}}